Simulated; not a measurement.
{"formula": "Ba3Pt8In", "space_group": "R3m", "property": "plasma frequency and Fermi velocity", "method": {"name": "r²SCAN", "program": "The DFT code and BoltzTraP2 26.3.1", "known_error": "In our tests on 28 metals, its plasma frequencies missed the measured ones by 13% in the median and were mostly too high, most of all in the magnets Fe and FeSn, at 1.7 and 2.6 times the measured."}, "notes": ["BoltzTraP2 interpolated the bands from 98 irreducible k-points. The sums over the Fermi surface are at 300 K, without spin–orbit coupling. The plasma frequency is Drude's, unscreened. All electrons are taken to have one mean free path λ, which isn't calculated. Correlations that make electrons heavier are left out."], "values": {"plasma_frequency_eV": 3.17, "rms_fermi_velocity_1e5_m_per_s": 5.26, "resistivity_times_mean_free_path_1e-16_ohm_m2": 27.3, "lowest_plasma_frequency_eV": 3.14, "highest_plasma_frequency_eV": 3.19, "resistivity_times_mean_free_path_along_best_axis_1e-16_ohm_m2": 26.4, "resistivity_times_mean_free_path_along_worst_axis_1e-16_ohm_m2": 29.4}, "structure": {"cell": {"a": 5.581, "c": 27.319}, "sites": [["Ba", "3a", 0, 0, 0], ["Ba", "3a", 0, 0, 0.1264], ["Ba", "3a", 0, 0, 0.5035], ["Pt", "3a", 0, 0, 0.313], ["Pt", "3a", 0, 0, 0.8139], ["Pt", "9b", 0.166, 0.834, 0.8995], ["Pt", "9b", 0.1689, 0.8311, 0.3946], ["In", "3a", 0, 0, 0.6273]], "relaxed_in": "r²SCAN", "starting_structure": "a calculated one from the Alexandria database"}, "ground_state": {"method": "r²SCAN", "program": "dft", "energy_above_hull_meV_per_atom": 34, "magnetic_order": "none"}, "notes_on_the_results": {"notes": ["The plasma frequency is 3.19 eV in the ab plane and 3.14 along c, with a root mean square of 3.17. On their own k-mesh, these sums have 0.28 states per eV and atom at the Fermi level.", "The resistivity times λ is 26.4 × 10⁻¹⁶ Ω m² in the ab plane and 29.4 along c, with a harmonic mean of 27.3."]}, "run_times": {"this_property": ["r²SCAN single point with band energies (12 atoms, 196 k-points, bands at 42 k-points): 45 s on 4 vCPUs (Intel Xeon).", "r²SCAN single point with band energies, 2 runs (12 atoms, 196 k-points): 29 s (bands at 320 k-points) and 59 s (bands at 98 k-points) on 16 vCPUs.", "BoltzTraP2, band interpolation and Boltzmann transport, 2 runs (12 atoms, 7 bands): 7 s (42 irreducible k-points) and 7 s (98 irreducible k-points) on 4 vCPUs (AMD EPYC).", "Together these used 27 vCPU-minutes."]}}